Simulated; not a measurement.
{"formula": "Ca3Mg2Ag3", "space_group": "P6_3/mcm", "property": "plasma frequency and Fermi velocity", "method": {"name": "r²SCAN", "program": "The DFT code and BoltzTraP2 26.3.1", "known_error": "In our tests on 28 metals, its plasma frequencies missed the measured ones by 13% in the median and were mostly too high, most of all in the magnets Fe and FeSn, at 1.7 and 2.6 times the measured."}, "notes": ["BoltzTraP2 interpolated the bands from 5239 irreducible k-points. The sums over the Fermi surface are at 300 K, without spin–orbit coupling. The plasma frequency is Drude's, unscreened. All electrons are taken to have one mean free path λ, which isn't calculated. Correlations that make electrons heavier are left out."], "values": {"plasma_frequency_eV": 3.95, "rms_fermi_velocity_1e5_m_per_s": 5.09, "resistivity_times_mean_free_path_1e-16_ohm_m2": 17.9, "lowest_plasma_frequency_eV": 3.79, "highest_plasma_frequency_eV": 4.02, "resistivity_times_mean_free_path_along_best_axis_1e-16_ohm_m2": 17.7, "resistivity_times_mean_free_path_along_worst_axis_1e-16_ohm_m2": 18.0}, "structure": {"cell": {"a": 8.759, "c": 6.028}, "sites": [["Ca", "6g", 0.2649, 0, 0.25], ["Mg", "4d", "1/3", "2/3", 0], ["Ag", "6g", 0.5975, 0, 0.25]], "relaxed_in": "r²SCAN", "starting_structure": "a calculated one from the Alexandria database"}, "ground_state": {"method": "r²SCAN", "program": "dft", "energy_above_hull_meV_per_atom": 27, "magnetic_order": "none"}, "notes_on_the_results": {"notes": ["The plasma frequency is 4.02 eV in the ab plane and 3.79 along c, with a root mean square of 3.95. On their own k-mesh, these sums have 0.58 states per eV and atom at the Fermi level.", "The resistivity times λ is 18.0 × 10⁻¹⁶ Ω m² in the ab plane and 17.7 along c, with a harmonic mean of 17.9."]}, "run_times": {"this_property": ["r²SCAN single point with band energies, 18 runs (16 atoms, 175 k-points): from 10 s (bands at 30 k-points) to 71 s (bands at 990 k-points) on 16 vCPUs, summing to 12 min.", "BoltzTraP2, band interpolation and Boltzmann transport, 6 runs (16 atoms): from 4 s (8 bands, 30 irreducible k-points) to 40 s (8 bands, 1,980 irreducible k-points) on 4 vCPUs, summing to 71 s.", "BoltzTraP2, band interpolation and Boltzmann transport (16 atoms, 8 bands, 5,239 irreducible k-points): 2.9 min on 32 vCPUs (AMD EPYC).", "Together these used 4.7 vCPU-hours."]}}